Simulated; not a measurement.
{"formula": "BaCaO2", "space_group": "Pnma", "property": "point defect", "of": {"defect": "Ba vacancy"}, "method": {"name": "HSE06 supercell at one k-point, with the atoms held where r²SCAN left them after a search in PBEsol, and corrected for its size", "program": "VASP 6.6.1, with our DFT code for the band gap and the permittivities, and pydefect 0.10.1 for the correction", "known_error": "This sort of defect wasn't checked systematically, but donors' levels deeper than 0.1 eV were 0.3 eV from measured ones on average, and anion vacancies' 0.5 eV; it binds localised holes less deeply than our study in r²SCAN, by up to 2 eV in the widest gaps."}, "notes": ["Charges from +2 to −2 were calculated, in a supercell of 64 atoms whose images lie 9.7 Å apart. There, at one mean-value k-point, away from Γ, VASP relaxed 32 defect structures with PBEsol, and then, with r²SCAN, the best at each charge that the defect held. A relaxation stops, often at its first step in the second functional, once it is predicted to gain under 4 meV more in the first or 8 meV in the second, and that gain is counted. One that runs out of steps may have up to 50 meV left. The size correction (after Kumagai and Oba) uses a static permittivity of 15.0 to 18.8 by axis.", "At a charge of 0 or above, the vacancy's holes can bond the anions around it in many ways. So further starting structures brought those anions together, or moved one towards the empty site. The most promising new structures, if any, were also relaxed in r²SCAN, and count where it finds them clearly lower. A still lower one isn't ruled out.", "Only the nearest neighbours are listed, so longer bonds may be left out.", "The remaining notes are on the crystal's structure and ground state.", "The gap in r²SCAN is typically 20 to 30% too narrow, by our tests."], "caution": "Some of these results are doubtful; see the notes after them.", "values": {"host_band_gap_eV": 4.27, "stable_charges": null, "transition_levels": [{"charges": "+2/0", "above_valence_band_eV": null, "below_conduction_band_eV": null}, {"charges": "0/-2", "above_valence_band_eV": 0.69, "below_conduction_band_eV": 3.57}]}, "structure": {"cell": {"a": 6.256, "b": 3.713, "c": 12.127}, "sites": [["Ba", "4c", 0.0896, 0.25, 0.1421], ["Ca", "4c", 0.413, 0.25, 0.8926], ["O", "4c", 0.1561, 0.25, 0.752], ["O", "4c", 0.2158, 0.25, 0.4817]], "relaxed_in": "r²SCAN", "starting_structure": "a calculated one from the Materials Project"}, "ground_state": {"method": "r²SCAN", "program": "our DFT code", "energy_above_hull_meV_per_atom": 59, "magnetic_order": "none"}, "notes_on_the_results": {"notes": ["VASP then ran HSE06 on four of the defect's structures and on the perfect cell, with the atoms held. Those are the states that were stable in r²SCAN or might become so, and the hybrid hasn't tested any other charge. The valence-band top is the perfect cell's highest level, moved by r²SCAN's step from its k-point to the true top, and the gap of 4.3 eV is HSE06's by our DFT code.", "As the Fermi level rises through the gap, the defect's charge seems to go from +2 to 0, then −2. (+2/0) isn't settled: at a charge of +1, its electron might trap itself in so polar a crystal, and no distortion that would trap it was calculated. Whatever that state's energy, the charges +2 and 0 cross 0.29 eV above the valence-band top and 3.98 eV below the conduction-band bottom. The charge of 0 may not be stable at all, since the state at a charge of +1 may lie lower. (0/−2) lies 0.69 eV above the valence-band top and 3.57 eV below the conduction-band bottom. It takes more than one electron at once, but there the charge −1 lies 0.00 eV higher, so near that a negative U isn't shown.", "Counting from the valence-band top, the study from r²SCAN's energies, in the same gap, has (+2/−1) unsettled at 0.13 eV; (−1/−2) at 1.03 eV. That study's energy at a charge of −1 isn't plain r²SCAN's, whose self-interaction tends to spread a carrier. The trapped hole's energy is taken from its orbital, as calculated in the same structure without that carrier.", "At a charge of −2, its 7 nearest O (at first 2.73 to 2.95 Å away) move about 0.2 Å outwards. At a charge of 0, one O atom nearby moves 1.5 Å, and then has 1 O at 1.53 Å. At a charge of +2, one O atom nearby moves 1.6 Å, and then has 1 O at 1.52 Å, while one other O atom moves 1.5 Å, and 4 atoms have between them formed 2 O–O bonds of 1.52 Å.", "At a charge of 0, HSE06 leaves a force of 0.8 eV/Å, net of any in the perfect cell, on an atom, so that state might gain up to some tenths of an eV by relaxing. With self-interaction taken out, the study in r²SCAN traps a hole 1.03 eV from the valence-band top, at a charge of −1. Methods can differ by half an eV or more on such a carrier, even on one structure.", "HSE06 often makes so wide a gap too narrow, by a few tenths of an eV or, in the widest, by over 2 eV, so levels may lie further from one edge or both than is given, and one just inside the true gap may be missed."]}, "run_times": {"this_property": ["Our DFT code, r²SCAN single point (16 atoms, 30 k-points): 11 s on 4 vCPUs (AMD EPYC).", "Our DFT code, HSE06 single point with band energies (16 atoms, 30 k-points, bands at 1 k-point): 40 s on 16 vCPUs (AMD EPYC).", "Our DFT code, r²SCAN single point with band energies (16 atoms, 64 k-points, bands at 4 k-points): 14 s on 4 vCPUs (AMD EPYC).", "Our DFT code, r²SCAN DFPT Γ-point phonons, permittivity and Born charges with their ground state (16 atoms, 30 k-points, further k-points of its own for the field's response): 34 s on 16 vCPUs (AMD EPYC).", "pydefect, finite-size charge corrections, 36 runs: 2 to 4 s each on 4 vCPUs, summing to 88 s.", "Its runs, timed or not, include those on the perfect crystal, and the semilocal search for the defect's structures."]}}